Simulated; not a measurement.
{"formula": "C", "space_group": "Fd-3m", "property": "point defect", "of": {"defect": "Sn on C's site"}, "method": {"name": "HSE06 supercell at one k-point, with the atoms relaxed from where r²SCAN left them after a search in PBEsol, and corrected for its size", "program": "VASP 6.6.1, with our DFT code for the band gap and the permittivities, and pydefect 0.10.1 for the correction", "known_error": "This sort of defect wasn't checked systematically, but donors' levels deeper than 0.1 eV were 0.3 eV from measured ones on average, and anion vacancies' 0.5 eV; those tests had no relaxation in the hybrid. This method failed a later check on impurities of many sorts, though it would have passed without the cases in Ge. It missed 11 of 52 measured levels, and we allowed at most a fifth. With each missed one put at a band edge, it was off by 17% of the gap on average, and a guess of mid-gap by 24%. That leaves out 54 more, which it hadn't settled or hadn't been run for. Of the 33 in hosts other than Ge it missed 2, and was off by 9%, against that guess's 24%."}, "notes": ["Only the nearest neighbours are listed, so longer bonds may be left out.", "The remaining notes are on the crystal's structure and ground state.", "A real form can lie above another if it is made at high pressure or temperature. DFT can also misrank two forms, as r²SCAN puts rutile above anatase, and hcp Co above bcc.", "The gap in r²SCAN is typically 20 to 30% too narrow, by our tests."], "caution": "Some of these results are doubtful; see the notes after them.", "structure": {"origin_choice": 2, "cell": {"a": 3.56}, "sites": [["C", "8a", 0.125, 0.125, 0.125]], "relaxed_in": "r²SCAN", "starting_structure": "a measured one from the Crystallography Open Database"}, "values": {"host_band_gap_eV": 5.3, "stable_charges": [1, 0], "transition_levels": [{"charges": "+1/0", "above_valence_band_eV": 0.24, "below_conduction_band_eV": 5.07}], "capture_of_a_carrier": {"charge_before": 1, "captures": "electron", "zero_phonon_line_eV": 5.07, "relaxation_energy_eV": 0.16, "mean_phonon_energy_meV": 149, "huang_rhys_factor": 1.1, "classical_barrier_to_nonradiative_capture_eV": 37.03, "emission_peak_if_radiative_eV": 4.9, "emission_width_at_300_K_eV": 0.37}}, "ground_state": {"method": "r²SCAN", "program": "our DFT code", "energy_above_hull_meV_per_atom": 113, "magnetic_order": "none"}, "notes_on_the_results": {"notes": ["Charges from +4 to −2 were calculated, in a supercell of 128 atoms whose images lie 10.1 Å apart. There, at one mean-value k-point, away from Γ, VASP relaxed 21 defect structures with PBEsol, and then, with r²SCAN, the best at each charge that the defect held. A relaxation stops, often at its first step in the second functional, once it is predicted to gain under 4 meV more in the first or 8 meV in the second, and that gain is counted. One that runs out of steps may have up to 50 meV left. The size correction (after Kumagai and Oba) uses a static permittivity of 5.8.", "VASP then relaxed the perfect cell and five of the defect's structures in HSE06, on the same lattice. The perfect cell's atoms hardly moved. The valence-band top is the perfect cell's highest level, moved by r²SCAN's step from its k-point to the true top, and the gap of 5.3 eV is HSE06's by our DFT code.", "With r²SCAN, VASP also ran the states that are stable or nearly so in a larger supercell, of 280 atoms whose images lie 12.8 Å apart, but at a charge of +1, a carrier that was held in the first cell didn't stay localised there. So they all keep the first cell's energies, of which that state's is less sure than usual.", "As the Fermi level rises through the gap, the defect's charge goes from +1 to 0. (+1/0) lies 0.24 eV above the valence-band top and 5.07 eV below the conduction-band bottom. No negative state was found to be stable in the gap.", "Counting from the valence-band top, the study from r²SCAN's energies, in the same gap, has (+1/0) at 0.57 eV.", "At a charge of 0, it has 4 C at 1.87 Å, where C had 4 C at 1.54 Å. At a charge of +1, with one unpaired electron and 47% of the atoms' spin on one Sn and two C, it has 4 C at 1.87 to 1.90 Å, where C had 4 C at 1.54 Å.", "The defect's own relaxation in HSE06 gained 0.02 eV at +4, 0.01 eV at +3, 0.01 eV at +2, 0.01 eV at +1 and 0.00 eV at 0.", "At a charge of +1 the defect can capture an electron from the conduction-band bottom, which frees 5.07 eV. The atoms then move, by 0.3 amu^½ Å in mass-weighted distance, and give 0.16 eV to phonons, so the emission peaks at 4.90 eV. By the forces that set off that motion, the phonons' mean energy is 149 meV, and so the Huang–Rhys factor is 1.1. That makes the band 0.37 eV wide at half its height in the cold, and 0.37 eV at 300 K. The two states' parabolas cross 37.0 eV up, which is the classical barrier to capture without light. Any error in HSE06's gap passes into these energies. Stiff modes rule the phonons' mean energy, so the Huang–Rhys factor is a lower bound. In our one test, HSE06 put the emission of C in GaN 0.6 eV too low.", "HSE06 often makes so wide a gap too narrow, by a few tenths of an eV or, in the widest, by over 2 eV, so levels may lie further from one edge or both than is given, and one just inside the true gap may be missed.", "The functionals r²SCAN, HSE06 and DD-RSH-CAM agree that this defect can turn positive (a donor level), and that it is stable at a charge of +1 and 0. A level counts here however deep it is, and needn't dope the crystal. The one level that can be compared is (+1/0): r²SCAN, HSE06 and DD-RSH-CAM put it 11%, 5% and 8% of the way up their gaps, and differ by 6% of the gap. These results aren't independent: each hybrid starts from r²SCAN's structures and spins and tries no other charge, and r²SCAN takes HSE06's band edges.", "Across a series of dopants on C's site in this crystal, r²SCAN, HSE06 and DD-RSH-CAM agree on the trend of the levels that all three give as values. Among 16 dopants, 226 pairs of those levels have the same charges and lie at least 5% of the gap apart in some functional, and all three put 226 of these pairs in the same order. That leaves out any level that one of them doesn't settle, on which they may agree less. On whether a dopant can turn positive, negative, both or neither anywhere in the gap, they agree for 14 of the 15 whose stable charges all three give.", "The remaining notes are on the crystal's structure and ground state.", "Another structure of this formula, a measured one (COD 1200018) in space group R-3m, whose strongest bonds, judged by their lengths, form layers, lies 113 meV per atom below the crystal."]}, "run_times": {"this_property": ["Our DFT code, r²SCAN single point (2 atoms, 9×9×9 k-mesh): 3 s on 4 vCPUs (AMD EPYC).", "Our DFT code, HSE06 single point with band energies (2 atoms, 432 k-points, bands at 2 k-points): 3 s on 16 vCPUs (Intel Xeon).", "Our DFT code, r²SCAN single point with band energies (2 atoms, 12×12×12 k-mesh, bands at 4 k-points): 2 s on 4 vCPUs (AMD EPYC).", "Our DFT code, r²SCAN DFPT Γ-point phonons, permittivity and Born charges with their ground state (2 atoms, 9×9×9 k-mesh, further k-points of its own for the field's response): 4 s on 4 vCPUs (AMD EPYC).", "pydefect, finite-size charge corrections, 28 runs: 1 to 3 s each on 4 vCPUs (AMD EPYC), summing to 66 s.", "Its runs, timed or not, include those on the perfect crystal, and the semilocal search for the defect's structures."]}}